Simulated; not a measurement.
{"formula": "KFe2Al3Si2O10(OH)2", "space_group": "P1", "property": "effective masses", "method": {"name": "r²SCAN+U without spin–orbit coupling or phonons, as the bare bands' conductivity masses, averaged over each edge's carriers at 300 K", "program": "The DFT code and BoltzTraP2 26.3.1"}, "notes": ["A carrier's mass is the harmonic mean over directions.", "The distance to the next band is the least at one k-point, among the states within 0.1 eV of the edge.", "The moments are held in their order, which a real crystal may have lost at 300 K. Another order, even of nearly the same energy, can halve or double a heavy mass.", "Values are capped at 50 mₑ. A heavier mass is only rough, and the interpolation's noise can make it far too light.", "These masses can depend strongly on the U, and with the same U two codes differed by a quarter in one of our tests. Real carriers in such a crystal may hop as small polarons, which are left out.", "The remaining notes are on the crystal's structure and ground state.", "In our tests on oxides, the gap in r²SCAN with a U missed measured ones by 0.5 eV on average, and was about as often too wide as too narrow.", "r²SCAN+U can choose the wrong magnetic order, or give one to a crystal that really has none."], "caution": "Some of these results are doubtful; see the notes after them.", "structure": {"cell": {"a": 5.332, "b": 5.353, "c": 10.301, "alpha": 95.74, "beta": 94.93, "gamma": 119.83}, "sites": [["K", "1a", 0.0051, -0.0028, 0.0002], ["Fe", "1a", 0.158, 0.832, 0.5018], ["Fe", "1a", 0.4923, 0.5047, 0.4992], ["Al", "1a", 0.2558, 0.5903, 0.7724], ["Al", "1a", 0.7361, 0.4061, 0.228], ["Al", "1a", 0.823, 0.1773, 0.4996], ["H", "1a", 0.0543, 0.0889, 0.3055], ["H", "1a", 0.8942, 0.9546, 0.6938], ["Si", "1a", 0.4108, 0.7529, 0.2268], ["Si", "1a", 0.5986, 0.2601, 0.7741], ["O", "1a", 0.0698, 0.6479, 0.1819], ["O", "1a", 0.0883, 0.1243, 0.4005], ["O", "1a", 0.169, 0.5092, 0.5975], ["O", "1a", 0.3746, 0.9582, 0.822], ["O", "1a", 0.4715, 0.4931, 0.1787], ["O", "1a", 0.4902, 0.838, 0.3911], ["O", "1a", 0.528, 0.5131, 0.8213], ["O", "1a", 0.5607, 0.2033, 0.6097], ["O", "1a", 0.6199, 0.0426, 0.1659], ["O", "1a", 0.7798, 0.4348, 0.4023], ["O", "1a", 0.858, 0.9103, 0.5989], ["O", "1a", 0.9341, 0.3626, 0.8322]], "relaxed_in": "r²SCAN+U (U = 2.5 eV on Fe)", "starting_structure": "a calculated one from the Materials Project"}, "values": {"electron_mass_mₑ": 0.83, "electron_masses_by_direction_mₑ": {"at 11° from [110]": 0.8, "at 14° from [1−10]": 0.83, "at 13° from c": 0.88}, "electron_density_of_states_mass_mₑ": 0.68, "effective_density_of_conduction_states_at_300_K_per_cm3": 1.4e+19, "distance_to_the_next_conduction_band_of_its_spin_eV": 0.12, "hole_mass_mₑ": "over 50", "hole_masses_by_direction_mₑ": {"along [110]": "over 50", "normal to the ab plane": "over 50", "along [1−10]": "over 50"}, "hole_density_of_states_mass_mₑ": 27, "effective_density_of_valence_states_at_300_K_per_cm3": 3.4e+21, "distance_to_the_next_valence_band_of_its_spin_eV": 0.04}, "ground_state": {"method": "r²SCAN+U", "program": "dft", "energy_above_hull_meV_per_atom": 0, "magnetic_order": "antiferromagnetic"}, "notes_on_the_results": {"notes": ["Holes: 290 mₑ along [110], 3200 normal to the ab plane and 9400 along [1−10], with a harmonic mean of 760. Their density-of-states mass, with all bands and valleys, is 26.6 mₑ. At the edge's own wavevector, the next band of its spin lies 0.05 eV lower. Among the states within 0.1 eV of the edge, that vertical distance falls to about 0.04 eV.", "The magnetic cell is twice as large as the crystal's primitive cell. That folds the bands, so the next band can be the same one, brought from another wavevector."], "on_the_method": {"known_error": "We have no test on magnets or on bands as narrow as its holes', whose masses depend strongly on the functional and the U, and whose real carriers often hop as small polarons."}}, "run_times": {"this_property": ["r²SCAN+U single point with band energies, 5 runs (44 atoms, 84 k-points, spin-polarised): from 67 s (bands at 55 k-points) to 7.9 min (bands at 320 k-points) on 16 vCPUs, summing to 21 min.", "BoltzTraP2, band interpolation and Boltzmann transport (44 atoms, 12 bands, 385 irreducible k-points): 6 s on 4 vCPUs (AMD EPYC).", "Together these used 5.6 vCPU-hours."]}}